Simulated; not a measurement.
{"material": "Nb3Be2", "space_group": "P4/mbm (127)", "method": "Plane-wave PAW DFT in our DFT code, on a perfect, fully ordered crystal, which may really be disordered, or stable only at another pressure or temperature. The main method, r²SCAN, relaxed it at 0 K within its space group, and searched its primitive cell for a lower electronic or magnetic state. Its Fermi surface is in r²SCAN, PBEsol, LAK (the meta-GGA of Lebeda, Aschebrock and Kümmel), HSE06 and r²SCAN with spin–orbit coupling, all from that structure and any moments, with no further search. Spin–orbit coupling is left out unless it's named. The interpolated bands were cut into sheets at a row of energies, for a thermal mean at 295 K, and Chambers's formula was summed over the electrons' semiclassical orbits on them, without magnetic breakdown. Except in any section on phonons, the scattering isn't calculated. Every state is assumed to have either the same mean free path λ or the same relaxation time, whose size then cancels from the weak-field Hall coefficient. In r²SCAN, PBEsol, LAK, HSE06 and r²SCAN with spin–orbit coupling the sheets are the program's coarser ones, since the run with the usual ones failed. The Hall tensors for assumed scattering in r²SCAN, PBEsol, LAK, HSE06 and r²SCAN with spin–orbit coupling, at 295 K, and any bands' parts of them, come instead from further runs, in which our own code summed the weak-field limit of Chambers's formula over the sheets' triangles, with no orbits. Those sheets were cut at the usual accuracy, though in r²SCAN, PBEsol, LAK, HSE06 and r²SCAN with spin–orbit coupling without the program's optional refinement.", "definitions": "The Hall tensor R is that of E = (R B) × J, and is negative for electrons. Its mean is a third of its trace. The Hall density is 1/|eR|, from that mean, and counts the carriers only for a single round pocket. ρλ is the resistivity times an equal path, and its mean is that of the mean conductivity. The Hall mobility is the size of the mean R over the mean resistivity, so in an anisotropic metal it mixes directions. It's left out where the anisotropy is extreme, or puts it above the mobility for every choice of axes. The ballistic conductance is per area of the named plane. x lies along a, y in the plane of a and b, and z at right angles to both.", "tests": "Our tests, as shares of a Hall tensor's largest component (or of 0.5e-10 m³/C, if that is more), for assumed scattering: in the main method, finer meshes and sheets moved about 4,000 metals' tensors at 0 K by a median 0.3%, about one in 100 by over 10%, and the worst by 56%. Our own sum over the triangles stands in for the orbits where the usual sheets failed, where ρλ differs over tenfold between directions, or where the tensors at 0 and 295 K lie very far apart. In PBEsol, VASP with BoltzTraP2 repeated 131 cells of up to 8 atoms within a median 2.5% for equal paths and 5% for equal times, though a tenth were over about 20% off, and the worst 73%. The finer settings moved the mean transverse magnetoresistance at 100 T nm by a median 0.3% of itself and up to 20%, where it's over 0.001%. HSE06's k-mesh is twice as coarse as the others', and neither it nor the phonons' meshes were tested.", "lab_check": "Our Hall coefficients missed their lab check, which was fixed beforehand for equal paths. In 15 nonmagnetic compounds at room temperature, two of them silicides and none an aluminide, the main method's differed from the measured ones by a median 59%, with one sign wrong, and 5 of 14 elements' signs were wrong too. For equal times the compounds' differed by 57%, with no sign wrong. With the phonons' own scattering they differed by 39%, with no sign wrong, in the 14 that gave a value. Most of the measurements are of films or were read off figures, and three doubtful ones were left out. Other studies of three of our worst misses, which we looked for only afterwards, differ from those used by up to tenfold and lie nearer to ours, so these figures may overstate our errors up to twofold.", "series": ["The Be–Nb system: Hall coefficients", "Crystals in P4/mbm with 2+4 Nb and 4 X in the primitive cell: Hall coefficients"], "doubts": ["Some of these results are doubtful; see the notes after them."], "with_the_phonons'_scattering": "Its phonons weren't calculated, so its stability is unchecked too.", "Hall_coefficient_at_295_K_for_assumed_scattering_1e-10_m3_C": {"r²SCAN": {"equal_mean_free_paths": {"field along a": 1.41, "field along c": 3.64, "mean": 2.15}, "equal_relaxation_times": {"field along a": 1.38, "field along c": 2.52, "mean": 1.76}}, "PBEsol": {"equal_mean_free_paths": {"field along a": 1.44, "field along c": 2.93, "mean": 1.93}, "equal_relaxation_times": {"field along a": 1.48, "field along c": 2.21, "mean": 1.73}}, "LAK": {"equal_mean_free_paths": {"field along a": 1.29, "field along c": 3.92, "mean": 2.17}, "equal_relaxation_times": {"field along a": 1.1, "field along c": 2.42, "mean": 1.54}}, "HSE06": {"equal_mean_free_paths": {"field along a": 1.32, "field along c": 3.63, "mean": 2.09}, "equal_relaxation_times": {"field along a": 1.07, "field along c": 2.08, "mean": 1.4}}, "r²SCAN with spin–orbit coupling": {"equal_mean_free_paths": {"field along a": 1.47, "field along c": 3.61, "mean": 2.18}, "equal_relaxation_times": {"field along a": 1.43, "field along c": 2.49, "mean": 1.78}}}, "its_mean_for_equal_paths": {"sign": "All 5 methods with a value have it positive, though they share that assumption.", "range_across_methods_1e-10_m3_C": 0.25, "as_percent_of_their_mean_size": 12.0}, "from_that_mean": {"r²SCAN": {"sign": "as of holes", "Hall_density_1e22_per_cm3": 2.9, "Hall_density_per_atom": 0.413, "Hall_mobility_for_each_nm_of_path_cm2_V_s": 2.29}, "PBEsol": {"sign": "as of holes", "Hall_density_1e22_per_cm3": 3.23, "Hall_density_per_atom": 0.46, "Hall_mobility_for_each_nm_of_path_cm2_V_s": 2.06}, "LAK": {"sign": "as of holes", "Hall_density_1e22_per_cm3": 2.88, "Hall_density_per_atom": 0.41, "Hall_mobility_for_each_nm_of_path_cm2_V_s": 2.3}, "HSE06": {"sign": "as of holes", "Hall_density_1e22_per_cm3": 2.98, "Hall_density_per_atom": 0.425, "Hall_mobility_for_each_nm_of_path_cm2_V_s": 2.12}, "r²SCAN with spin–orbit coupling": {"sign": "as of holes", "Hall_density_1e22_per_cm3": 2.86, "Hall_density_per_atom": 0.408, "Hall_mobility_for_each_nm_of_path_cm2_V_s": 2.3}}, "by_band_in_r²SCAN_for_equal_paths": {"about": "The bands near the Fermi level, upwards in energy, but for those with next to no part. Two that a screw axis sticks together on a face of the zone count as one.", "bands": [{"percent_of_the_conductivity": 1.3, "part_of_the_mean_Hall_coefficient_1e-10_m3_C": 0.197}, {"percent_of_the_conductivity": 23.6, "part_of_the_mean_Hall_coefficient_1e-10_m3_C": 1.66}, {"percent_of_the_conductivity": 52.6, "part_of_the_mean_Hall_coefficient_1e-10_m3_C": 1.63}, {"percent_of_the_conductivity": 22.5, "part_of_the_mean_Hall_coefficient_1e-10_m3_C": -1.33}]}, "magnetoresistance": {"about": "The rise of the resistivity in a field, in % and to no finer than 0.001, for equal paths. It depends only on the field times the path. A mean is over fields and currents along x, y and z. These values have no lab check.", "transverse_mean": {"r²SCAN": {"100 T nm": 1.9, "1000 T nm": 42.0}, "PBEsol": {"100 T nm": 2.1, "1000 T nm": 45.0}, "LAK": {"100 T nm": 1.8, "1000 T nm": 40.0}, "HSE06": {"100 T nm": 1.7, "1000 T nm": 39.0}, "r²SCAN with spin–orbit coupling": {"100 T nm": 2.9, "1000 T nm": 50.0}}, "longitudinal_mean": {"r²SCAN": {"100 T nm": 0.59, "1000 T nm": 10.0}, "PBEsol": {"100 T nm": 0.67, "1000 T nm": 12.0}, "LAK": {"100 T nm": 0.51, "1000 T nm": 8.7}, "HSE06": {"100 T nm": 0.45, "1000 T nm": 8.0}, "r²SCAN with spin–orbit coupling": {"100 T nm": 0.52, "1000 T nm": 8.1}}, "in_r²SCAN_at_100_T_nm": {"field along x": {"current along x": 0.72, "current along y": 2.4, "current along z": 1.1}, "field along y": {"current along x": 2.4, "current along y": 0.72, "current along z": 1.1}, "field along z": {"current along x": 2.1, "current along y": 2.1, "current along z": 0.32}}}, "Fermi_surface": {"r²SCAN": {"rho_lambda_1e-16_ohm_m2": {"along a": 10.7, "along c": 7.52, "mean": 9.38}, "mean_speed_1e5_m_s": 3.83, "ballistic_conductance_1e15_S_m2": {"(001)": 0.896, "(100)": 0.746, "(110)": 0.691, "(101)": 0.882, "(111)": 0.86}}, "PBEsol": {"rho_lambda_1e-16_ohm_m2": {"along a": 10.8, "along c": 7.49, "mean": 9.4}, "mean_speed_1e5_m_s": 3.6, "ballistic_conductance_1e15_S_m2": {"(001)": 0.903, "(100)": 0.741, "(110)": 0.693, "(101)": 0.882, "(111)": 0.86}}, "LAK": {"rho_lambda_1e-16_ohm_m2": {"along a": 10.8, "along c": 7.52, "mean": 9.43}, "mean_speed_1e5_m_s": 3.89, "ballistic_conductance_1e15_S_m2": {"(001)": 0.896, "(100)": 0.742, "(110)": 0.682, "(101)": 0.879, "(111)": 0.856}}, "HSE06": {"rho_lambda_1e-16_ohm_m2": {"along a": 11.4, "along c": 7.79, "mean": 9.87}, "mean_speed_1e5_m_s": 4.53, "ballistic_conductance_1e15_S_m2": {"(001)": 0.86, "(100)": 0.706, "(110)": 0.646, "(101)": 0.844, "(111)": 0.821}}, "r²SCAN with spin–orbit coupling": {"rho_lambda_1e-16_ohm_m2": {"along a": 10.9, "along c": 7.51, "mean": 9.49}, "mean_speed_1e5_m_s": 3.78, "ballistic_conductance_1e15_S_m2": {"(001)": 0.891, "(100)": 0.732, "(110)": 0.679, "(101)": 0.877, "(111)": 0.854}}}, "at_0_K": {"Hall_coefficient_1e-10_m3_C": {"r²SCAN": {"equal_mean_free_paths": {"field along a": 1.2, "field along c": 4.11, "mean": 2.17}, "equal_relaxation_times": {"field along a": 1.42, "field along c": 2.63, "mean": 1.82}}}, "largest_change_of_a_component_with_finer_meshes_and_sheets_in_r²SCAN": {"equal_mean_free_paths": {"1e-10_m3_C": 0.007, "percent_of_the_largest_component": 0.2}, "equal_relaxation_times": {"1e-10_m3_C": 0.01, "percent_of_the_largest_component": 0.4}}}, "copper_calculated_likewise": {"Hall_coefficient_at_295_K_1e-10_m3_C": {"with_the_phonons'_scattering": {"r²SCAN": -0.399, "PBEsol": -0.389, "RPBE": -0.477}, "equal_mean_free_paths": {"r²SCAN": -0.357, "PBEsol": -0.358, "LAK": -0.35, "HSE06": -0.375}, "equal_relaxation_times": {"r²SCAN": -0.452, "PBEsol": -0.453, "LAK": -0.444, "HSE06": -0.472}}, "transverse_magnetoresistance_at_100_T_nm_percent": {"r²SCAN": 0.027, "PBEsol": 0.027, "LAK": 0.027, "HSE06": 0.028}}, "structure_in_r²SCAN": {"conventional_cell": {"lengths_A": [6.5087, 6.5087, 3.3628], "angles_deg": [90.0, 90.0, 90.0]}, "primitive_vectors_A": [[6.5087, 0.0, 0.0], [0.0, 6.5087, 0.0], [0.0, 0.0, 3.3628]], "fractional_sites": [["Nb", 0.0, 0.0, 0.0], ["Nb", 0.5, 0.5, 0.0], ["Nb", 0.1796, 0.6796, 0.5], ["Nb", 0.8204, 0.3204, 0.5], ["Nb", 0.3204, 0.1796, 0.5], ["Nb", 0.6796, 0.8204, 0.5], ["Be", 0.3866, 0.8866, 0.0], ["Be", 0.6134, 0.1134, 0.0], ["Be", 0.1134, 0.3866, 0.0], ["Be", 0.8866, 0.6134, 0.0]]}, "notes_on_the_results": {"doubts": ["In HSE06 the program warned of a possible lower state, with a gap or unpaired spins, though true metals can get that warning too. None was searched for."]}, "run_times": ["r²SCAN relaxation of the crystal, with a search for lower electronic states, in our DFT code (10 atoms): 100 s on 32 vCPUs (AMD EPYC 9755).", "r²SCAN Fermi sheets at 295 K, with their orbits in a magnetic field, in our DFT code, in which at least one calculation stopped for want of memory: 59 s on 16 vCPUs (AMD EPYC).", "r²SCAN Fermi sheets at 295 K, with their orbits in a magnetic field, in our DFT code (10 atoms): 64 s on 16 vCPUs (Intel Xeon).", "r²SCAN Fermi sheets at 0 K, with their orbits in a magnetic field, in our DFT code, 2 runs (10 atoms): 38 to 68 s each on 16 vCPUs (AMD EPYC 9755, Intel Xeon).", "PBEsol Fermi sheets at 295 K, with their orbits in a magnetic field, in our DFT code, in which at least one calculation stopped for want of memory: 57 s on 16 vCPUs (Intel Xeon).", "PBEsol Fermi sheets at 295 K, with their orbits in a magnetic field, in our DFT code (10 atoms): 43 s on 16 vCPUs (Intel Xeon).", "LAK Fermi sheets at 295 K, with their orbits in a magnetic field, in our DFT code, in which at least one calculation stopped for want of memory: 73 s on 16 vCPUs (AMD EPYC 9R45).", "LAK Fermi sheets at 295 K, with their orbits in a magnetic field, in our DFT code (10 atoms): 27 s on 16 vCPUs (AMD EPYC).", "HSE06 Fermi sheets at 295 K, with their orbits in a magnetic field, in our DFT code, in which at least one calculation stopped for want of memory: 89 s on 16 vCPUs (AMD EPYC).", "HSE06 Fermi sheets at 295 K, with their orbits in a magnetic field, in our DFT code (10 atoms): 36 s on 16 vCPUs (Intel Xeon).", "r²SCAN with spin–orbit coupling Fermi sheets at 295 K, with their orbits in a magnetic field, in our DFT code, in which at least one calculation stopped for want of memory: 271 s on 16 vCPUs (Intel Xeon).", "r²SCAN with spin–orbit coupling Fermi sheets at 295 K, with their orbits in a magnetic field, in our DFT code (10 atoms): 64 s on 16 vCPUs (Intel Xeon).", "r²SCAN Fermi sheets at 295 K, for the sum over their triangles, in our DFT code (10 atoms): 22 s on 16 vCPUs (AMD EPYC).", "PBEsol Fermi sheets at 295 K, for the sum over their triangles, in our DFT code (10 atoms): 23 s on 16 vCPUs (AMD EPYC).", "LAK Fermi sheets at 295 K, for the sum over their triangles, in our DFT code (10 atoms): 29 s on 16 vCPUs (AMD EPYC).", "HSE06 Fermi sheets at 295 K, for the sum over their triangles, in our DFT code (10 atoms): 35 s on 16 vCPUs (AMD EPYC).", "r²SCAN with spin–orbit coupling Fermi sheets at 295 K, for the sum over their triangles, in our DFT code (10 atoms): 123 s on 16 vCPUs (Intel Xeon)."]}